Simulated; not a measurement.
{"formula": "BaNb2O6", "space_group": "C222_1", "property": "a calculation that gave no result", "of": {"calculation": "a search for hops corrected by DFT", "settings": {"ion": "Ba", "by": "interstitial", "directions": 1}}, "method": {"name": "a search for hops corrected by DFT, for the crystal as relaxed in r²SCAN", "program": "UPET 0.3.1, and the DFT code"}, "notes": ["The remaining notes are on the crystal's structure and ground state.", "A real form can lie above another if it is made at high pressure or temperature. DFT can also misrank two forms, as r²SCAN puts rutile above anatase, and hcp Co above bcc.", "In a wide-gap oxide of Ti, V, Nb, Ta, Mo or W, the gap in r²SCAN is typically 0 to 15% below the measured edge of absorption, by our tests."], "structure": {"cell": {"a": 7.821, "b": 12.28, "c": 10.34}, "sites": [["Ba", "4b", 0, 0.0735, 0.25], ["Ba", "4b", 0, 0.6304, 0.25], ["Nb", "8c", 0.2284, 0.3617, 0.0722], ["Nb", "8c", 0.2318, 0.1431, 0.9228], ["O", "4a", 0.1979, 0, 0], ["O", "4a", 0.8089, 0, 0], ["O", "8c", -0.0003, 0.3799, 0.4649], ["O", "8c", -0.0021, 0.1589, 0.6146], ["O", "8c", 0.2197, 0.201, 0.3914], ["O", "8c", 0.2147, 0.4189, 0.25], ["O", "8c", 0.2191, 0.2035, 0.1078]], "relaxed_in": "r²SCAN", "starting_structure": "a measured one from the Crystallography Open Database"}, "ground_state": {"method": "r²SCAN", "program": "dft", "energy_above_hull_meV_per_atom": 7, "magnetic_order": "none"}, "notes_on_the_results": {"notes": ["No barrier is given for interstitial Ba, since one candidate hop's saddle wasn't reached or wasn't sought, and the learned potential's rough energy halfway along it, 1.24 eV in this supercell, leaves open that this hop gives a lower path, once 0.05 eV is allowed for that energy's error. The search ran in the learned potential PET-MAD, in a supercell of 108 atoms that repeats every 10.3 Å, with the crystal's lattice held. The interstitial is made by adding Ba²⁺, against a uniform background charge. As the potential relaxes it, without DFT, the interstitial is at (0.00, 0.26, 0.25), with 8 O at 2.49 to 2.61 Å, 4 Nb at 3.13 to 3.16 Å and 1 Ba at 3.04 Å. Energies are counted from the interstitial's lowest form, and the potential's values, with the same correction for the cell's size, are in brackets. Those values, all of the potential's other figures below and the lengths of the hops come from structures that the potential relaxed and DFT didn't. The hop calculated in r²SCAN is one in which 2 atoms move together, by 5.47 and 2.31 Å, with its saddle at 3.74 eV (3.66). The potential's own energies, on structures that it relaxed and DFT didn't, give 3.66 eV. Taken as they stand, DFT's give a path in the ab plane at 3.74 eV, which includes −0.10 eV for the cell's size, from structures that the potential relaxed and DFT didn't. That figure is at best an upper limit, and doesn't count as a value. In the supercell the potential has 3.76 eV for the saddle that limits its own easiest path, and on the same structures, with no atom moved, a second potential, PET-OMat, has 4.05 eV.", "The remaining notes are on the crystal's structure and ground state.", "The crystal lies 7 meV per atom above another structure of this formula, a measured one (COD 1534920) in space group P2_1/c."]}, "run_times": {"this_calculation": ["The learned potential PET-MAD, relaxations and nudged elastic bands for an interstitial's hops, then single points of the smaller cell in PET-OMat (109 atoms, at least 3 paths, minima and saddles relaxed again with 325 atoms): 4.3 h on 16 vCPUs (AMD EPYC).", "The learned potential PET-MAD, finite-difference Hessian to precondition DFT's steps, 2 runs (109 atoms): 2.2 to 2.3 min each on 4 vCPUs (AMD EPYC).", "r²SCAN single point, 4 runs (109 atoms, 1 k-point, charged cell): 40 to 46 s each on 4 vCPUs (AMD EPYC), summing to 2.9 min.", "Together these used 70 vCPU-hours."]}}